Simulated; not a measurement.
{"formula": "Ba3B6O11(OH)2", "space_group": "Pc", "property": "lattice thermal conductivity", "of": {"temperature_K": 300}, "method": {"name": "the phonons' Boltzmann equation with three-phonon, four-phonon and isotope scattering, and wave-like tunnelling between branches, on forces from r²SCAN", "program": "The DFT code, phono3py 4.13 and FourPhonon 1.3, with our own scripts for the force constants", "known_error": "In our test of r²SCAN near 300 K on 44 crystals that are bonded in three dimensions, it lay typically 13% above single crystals' measured values and 50% above polycrystals', and one in ten was off by a factor of 2. None of those was a metal or a magnet, or held hydrogen."}, "notes": ["The conductivity is a mean over directions, for the perfect lattice as it is at 0 K, whether or not that survives to this temperature.", "The force constants were fitted to the forces in 142 randomly displaced supercells, with Born charges found by perturbation theory with r²SCAN.", "The strongest bonds set the cubic forces' share, which says little of a loosely held atom.", "The carriers' medians are weighted by the heat that each mode carries, and that of the free path needn't be the product of the other two. These medians follow whichever modes still carry the heat, so more scattering can raise them.", "The carriers' speed along a direction is only its part that way, and the figures that name no direction are of the mean.", "Branches are counted from the lowest at each wavevector.", "The phonons' mesh has 105 wavevectors, and a listed mode's share of the heat is that of all its equivalent wavevectors together. The modes nearest Γ also stand for the longer waves that the mesh misses, so their shares, and those of the lowest frequencies, depend on the mesh. The four-phonon rates are sampled at random, so the lifetime and share of a mode that is scattered mostly that way can be far off.", "Tunnelling between branches is in the conductivity, and is left out of the shares of the heat and of the medians.", "Hydrogen's zero-point motion is large, and its effect on the force constants is left out. In our test, r²SCAN gave LiH 1.5 times its measured conductivity, and NaH 3 times a pressed pellet's.", "An element's sites are numbered in the order in which the structure lists them.", "Wavevectors q are in the reciprocal axes of the conventional cell.", "The remaining notes are on the crystal's structure and ground state.", "The gap in r²SCAN is typically 20 to 30% too narrow, by our tests."], "values": {"conductivity_W_per_m_K": 1.4, "conductivity_by_axis_W_per_m_K": {"a": 2.3, "b": 0.97, "c": 0.82}, "isotopically_pure_conductivity_W_per_m_K": 1.4, "conductivity_in_100_nm_grains_W_per_m_K": 1.2, "conductivity_by_axis_within_one_100_nm_grain_W_per_m_K": {"a": 2.1, "b": 0.82, "c": 0.71}, "frequency_below_which_heat_is_carried_in_100_nm_grains_cm-1": {"50%": 78, "90%": 625}, "percent_of_heat_by_the_lowest_three_branches_in_100_nm_grains": 43, "lattice_thermal_diffusivity_mm2_per_s": 0.69, "isochoric_heat_capacity_MJ_per_m3_K": 1.99, "heat_carriers": {"median_free_path_nm": 5.0, "median_speed_km_per_s": 2.6, "median_lifetime_ps": 2.9, "percent_of_heat_capacity_that_carries_half_the_heat": 1.2}, "heat_carriers_along_the_best_direction": {"median_speed_km_per_s": 2.8, "median_lifetime_ps": 1.4, "percent_of_heat_capacity_that_carries_half_the_heat": 1.4}, "heat_carriers_along_the_worst_direction": {"median_speed_km_per_s": 1.5, "median_lifetime_ps": 6.2, "percent_of_heat_capacity_that_carries_half_the_heat": 0.19}, "frequency_below_which_heat_is_carried_cm-1": {"50%": 54, "90%": 622}, "percent_of_heat_by_frequency_cm-1": {"0 to 100": 61, "100 to 200": 6, "200 to 300": 11, "300 to 400": 3, "400 to 500": 3, "500 to 600": 6, "600 to 700": 9, "over 700": 2}, "percent_of_heat_by_branch": {"1": 17, "2": 28, "3": 6, "4": 2, "5": 1, "6": 2, "7 to 144": 44}, "modes_that_carry_the_most_heat": [{"branch": 2, "at": "q = (0, 1/5, 0)", "equivalent_wavevectors": 2, "frequency_cm-1": 31, "speed_km_per_s": 3.0, "lifetime_ps": 22, "percent_of_heat": 5.9}, {"branch": 1, "at": "q = (1/7, 0, 0)", "equivalent_wavevectors": 2, "frequency_cm-1": 19, "speed_km_per_s": 3.0, "lifetime_ps": 32, "percent_of_heat": 5.4}, {"branch": 2, "at": "q = (1/7, 0, 0)", "equivalent_wavevectors": 2, "frequency_cm-1": 21, "speed_km_per_s": 3.0, "lifetime_ps": 28, "percent_of_heat": 4.7}, {"branch": 2, "at": "q = (0, 0, 1/3)", "equivalent_wavevectors": 2, "frequency_cm-1": 28, "speed_km_per_s": 2.5, "lifetime_ps": 20, "percent_of_heat": 4.2}, {"branch": 2, "at": "q = (1/7, 1/5, 0)", "equivalent_wavevectors": 4, "frequency_cm-1": 39, "speed_km_per_s": 2.8, "lifetime_ps": 8.9, "percent_of_heat": 3.2}, {"branch": 3, "at": "q = (0, 1/5, 0)", "equivalent_wavevectors": 2, "frequency_cm-1": 52, "speed_km_per_s": 4.3, "lifetime_ps": 4.8, "percent_of_heat": 2.6}, {"branch": 1, "at": "q = (0, 0, 1/3)", "equivalent_wavevectors": 2, "frequency_cm-1": 26, "speed_km_per_s": 2.8, "lifetime_ps": 9.0, "percent_of_heat": 2.3}, {"branch": 3, "at": "q = (1/7, 0, 0)", "equivalent_wavevectors": 2, "frequency_cm-1": 43, "speed_km_per_s": 5.3, "lifetime_ps": 3.5, "percent_of_heat": 1.8}], "heat_capacity_weighted_anharmonic_linewidth_percent_of_frequency": 3.0, "cubic_forces_at_classical_thermal_displacements_percent_of_harmonic": 12, "four_phonon_percent_of_heat_carrying_phonons_scattering": 21, "tunnelling_percent_of_conductivity": 28}, "structure": {"cell": {"a": 6.97, "b": 7.031, "c": 11.327, "beta": 90.2}, "sites": [["Ba", "2a", 0, 0.1451, 0], ["Ba", "2a", 0.2991, 0.2489, 0.673], ["Ba", "2a", 0.6217, 0.2318, 0.2899], ["H", "2a", 0.6217, 0.0653, 0.5855], ["H", "2a", 0.8641, 0.3762, 0.8223], ["B", "2a", 0.1699, 0.2573, 0.2894], ["B", "2a", 0.3118, 0.4958, 0.9304], ["B", "2a", 0.4893, 0.185, 0.9715], ["B", "2a", 0.6519, 0.4942, 0.0293], ["B", "2a", 0.8049, 0.2598, 0.6633], ["B", "2a", 0.9773, 0.3542, 0.4713], ["O", "2a", 0.0181, 0.2283, 0.3667], ["O", "2a", 0.1398, 0.4782, 0.5], ["O", "2a", 0.2106, 0.1375, 0.2011], ["O", "2a", 0.2852, 0.4189, 0.3098], ["O", "2a", 0.346, 0.2884, 0.9129], ["O", "2a", 0.4758, 0.4167, 0.4868], ["O", "2a", 0.494, 0.0041, 0.4645], ["O", "2a", 0.6261, 0.2838, 0.0374], ["O", "2a", 0.6713, 0.0932, 0.6664], ["O", "2a", 0.702, 0.4391, 0.6474], ["O", "2a", 0.8082, 0.4692, 0.4442], ["O", "2a", 0.9079, 0.2651, 0.7778], ["O", "2a", 0.9426, 0.2223, 0.5685]], "relaxed_in": "r²SCAN", "starting_structure": "a measured one from the Crystallography Open Database"}, "ground_state": {"method": "r²SCAN", "program": "dft", "energy_above_hull_meV_per_atom": 0, "magnetic_order": "none"}, "notes_on_the_results": {"notes": ["The conductivity would be 27% higher without four-phonon scattering, and unchanged in the relaxation-time approximation.", "Our own correction for the longest sound waves, which phono3py's mesh samples poorly, gives 11% of the conductivity.", "The grains' walls are taken to scatter every phonon. The conductivity in grains includes 0.39 W/(m K) of tunnelling, which was calculated again with the walls' scattering added to the modes' widths. The values by axis within one grain include tunnelling.", "Tunnelling isn't calculated again for the mean values without four-phonon scattering and with one isotope of each element, but is held at 0.39 W/(m K).", "By the fitted force constants, the lowest optical mode at Γ is 54 cm⁻¹, moving the atoms mostly along a, with 77% of its kinetic energy on Ba (53% on Ba1 and 13% on Ba3) and 19% on O; and the lowest mode of the waves that double the cell, at q = (0, 1/2, 0), is 32 cm⁻¹, with 70% of its kinetic energy on Ba (32% on Ba1 and 28% on Ba2) and 23% on O. Under 40 cm⁻¹ the fit can be off by tens of cm⁻¹, and can hide a weak instability. A mode can be low because its atoms are heavy, so these shares needn't show which atom is held most loosely.", "A separate calculation of its harmonic spectrum, by frozen waves, found no imaginary mode at its own wavevectors."]}, "run_times": {"this_property": ["Drawing of randomly displaced supercells: 12 s on 4 vCPUs (AMD EPYC).", "r²SCAN single point, 146 runs: from 10 s (144 atoms, 2 k-points) to 2.1 min (240 atoms, 4 k-points) on 16 vCPUs, summing to 76 min.", "r²SCAN DFPT permittivity and Born charges with their ground state (48 atoms, 18 k-points, further k-points of its own for the field's response): 39 s on 16 vCPUs (Intel Xeon).", "phono3py and FourPhonon, phonon Boltzmann transport with three-phonon scattering and randomly sampled four-phonon processes, after a fit of force constants to given forces (48 atoms, 105 three-phonon q-points): 77 min on 16 vCPUs (Intel Xeon).", "Together these used 41 vCPU-hours."]}}